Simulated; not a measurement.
{"formula": "TiNi7", "space_group": "Fm-3m", "property": "orbital make-up of the electronic states", "method": {"name": "r²SCAN, with Löwdin's projections of the states", "program": "our DFT code", "known_error": "In our tests on 61 crystals, our DFT code and VASP agreed within 0.05 eV on a centre and 1 point on a share nine times in ten, but another choice of orbitals often changes a share by 10 to 60% of itself, and typically moves a centre by 0.1 eV, or by 0.3 for an early metal's d and 0.7 for a metal's p."}, "notes": ["Our DFT code projects the states on free atoms' orbitals, made orthogonal by Löwdin's method, and our own script averages over energy, so counts and shares are approximate.", "A shell's centre is the mean energy of the middle 80% of its filled states, over all its element's atoms, and its marks are the means around their 10% and 90% points. Its count includes its share of the bonds, so a formally empty shell has one too.", "Energies are from the Fermi level, and states are counted down to −12 eV, or −17 for Ti 3d. A shell may have gaps between its marks, so its centre is a mean and needn't be a level. Weight in a distant band can pull a mark far out, and the centre too.", "Densities of states are of both spins, and are converged to about 5%, except beside narrow peaks and in dips. Those at the Fermi level are averaged over about 0.1 eV, so beside a steep edge they take in its tail.", "The rest of the states lies in shells that aren't named, such as most elements' outer s, or in no orbital, as between the atoms. Most metals' empty p shells aren't projected on, so their neighbours' counts and shares take in part of that weight.", "The remaining notes are on the crystal's structure and ground state.", "r²SCAN can give a metal moments that are too large, or that the real one lacks, and can choose the wrong order."], "structure": {"cell": {"a": 7.057}, "sites": [["Ti", "4a", 0, 0, 0], ["Ni", "4b", 0.5, 0.5, 0.5], ["Ni", "24d", 0, 0.25, 0.25]], "relaxed_in": "r²SCAN", "starting_structure": "a calculated one from the Alexandria database"}, "values": {"filled_shells": {"Ti 3d": {"electrons_per_atom": 3.0, "centre_eV": -2.98, "lower_mark_eV": -4.9, "upper_mark_eV": -0.7}, "Ni 3d": {"electrons_per_atom": 8.8, "centre_eV": -2.25, "lower_mark_eV": -4.1, "upper_mark_eV": -0.7}}, "states_at_the_fermi_level_per_eV_per_atom": 1.06, "mean_states_per_eV_per_atom_in_ranges_from_the_fermi_level": {"−1.5 to 0 eV": 1.68, "−0.3 to 0 eV": 1.05, "0 to 0.3 eV": 0.98, "0 to 1.5 eV": 0.83}, "shares_at_the_fermi_level_percent": {"Ni 3d": 90, "Ti 3d": 4, "the rest": 6}, "states_at_the_fermi_level_per_eV_per_atom_of_its_element": {"Ti 3d": 0.34, "Ni 3d": 1.09}}, "ground_state": {"method": "r²SCAN", "program": "our DFT code", "energy_above_hull_meV_per_atom": 79, "magnetic_order": "ferromagnetic"}, "notes_on_the_results": {"notes": ["Within 1.5 eV of the Fermi level the density of states, per eV and atom and averaged over about 0.1 eV, is highest (2.64) at the lower end of that range. Within 1.5 eV of the Fermi level it is lowest (0.38) at +0.50 eV."]}, "run_times": {"this_property": ["Our DFT code, r²SCAN single point with density of states (8 atoms, 9×9×9 k-mesh, 16×16×16 k-mesh for the density of states, spin-polarised): 32 s on 16 vCPUs (Intel Xeon)."]}}